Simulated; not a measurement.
{"formula": "RbNaB2Cl8", "space_group": "R-3m", "property": "Bader charges", "method": {"name": "r²SCAN+rVV10, with Bader's analysis of the density", "program": "our DFT code", "known_error": "In our tests on over 100 crystals, our DFT code's and VASP's mean charges of an element differed by 0.01 e in the median, and by about 0.3 e at most, in perchlorates, where our DFT code's match a calculation with all the electrons."}, "notes": ["A Bader charge is not an oxidation state: in a salt it's usually smaller, and in an alloy it also counts how the atoms share the space.", "Our own script averages the atoms' charges, and gives any maximum of the density on a bond between two like atoms of a non-metal or metalloid to those atoms.", "The remaining notes are on the crystal's structure and ground state.", "The gap of a halide in r²SCAN+rVV10 is typically 25 to 35% too narrow, by our tests."], "caution": "The crystal's structure or ground state is in some doubt; see the notes after the results.", "values": {"mean_charges_e": {"Rb": 0.91, "Na": 0.91, "B": 2.05, "Cl": -0.74}, "mean_basin_volumes_Å3": {"Rb": 29.4, "Na": 10.3, "B": 2.4, "Cl": 29.8}}, "structure": {"cell": {"a": 6.45, "c": 23.567}, "sites": [["Rb", "3a", 0, 0, 0], ["Na", "3b", 0, 0, 0.5], ["B", "6c", 0, 0, 0.2301], ["Cl", "6c", 0, 0, 0.1524], ["Cl", "18h", 0.1564, 0.8436, 0.258]], "relaxed_in": "r²SCAN+rVV10", "starting_structure": "a calculated one, made by putting other elements into a structure from the Materials Project or the Crystallography Open Database and relaxing it with the learned potential PET-OMat"}, "ground_state": {"method": "r²SCAN+rVV10", "program": "our DFT code", "energy_above_hull_meV_per_atom": 12, "magnetic_order": "none"}, "notes_on_the_results": {"notes": ["The remaining notes are on the crystal's structure and ground state.", "The crystal lies 12 meV per atom above another structure of this formula, one from Alexandria in space group R-3."]}, "run_times": {"this_property": ["Our DFT code, r²SCAN+rVV10 single point with Bader charges (12 atoms, 196 k-points): 39 s on 4 vCPUs (Intel Xeon)."]}}